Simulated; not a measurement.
{"formula": "Ca2Ni16Zn", "space_group": "R3m", "property": "electric field gradients and quadrupole couplings", "method": {"name": "r²SCAN", "program": "our DFT code", "known_error": "In our tests on 74 crystals, none a known magnet or with a U, 83 quadrupole couplings lay typically 10% from the measured ones, but small ones can be far off, and in four salts with nearly degenerate d orbitals Fe's Mössbauer splittings were mostly 1.6 to 3 times too large."}, "notes": ["The gradients are for atoms at rest. Vzz is the tensor's principal value of largest size. A coupling is the size of eQVzz/h, for the isotope's tabulated quadrupole moment Q (Stone, IAEA, INDC(NDS)-0833, 2021). A site's number counts its element's sites in the structure's order.", "The gradients are those of the magnetic state, whose order, uneven filling of the orbitals or slight distortion can give a site a gradient or an asymmetry that the structure's symmetry forbids. Where it makes a site's atoms differ, the largest is given. An NQR line leaves out the hyperfine field of that order, which would split it.", "The remaining notes are on the crystal's structure and ground state.", "r²SCAN can give a metal moments that are too large, or that the real one lacks, and can choose the wrong order."], "caution": "Some of these results are doubtful; see the notes after them.", "structure": {"cell": {"a": 8.276, "c": 11.969}, "sites": [["Ca", "3a", 0, 0, 0], ["Ca", "3a", 0, 0, 0.31], ["Ni", "3a", 0, 0, 0.5545], ["Ni", "9b", 0.165, 0.835, 0.4859], ["Ni", "9b", 0.165, 0.835, 0.8321], ["Ni", "9b", 0.1685, 0.8315, 0.1407], ["Ni", "18c", -0.0002, 0.2916, 0.6524], ["Zn", "3a", 0, 0, 0.7518]], "relaxed_in": "r²SCAN", "starting_structure": "a calculated one from the Alexandria database"}, "values": {"sites": {"Ca1": {"Vzz_1e21_V_per_m2": 1.79, "asymmetry": 0.0, "isotope": "43Ca", "quadrupole_coupling_size_MHz": 1.77, "highest_NQR_line_MHz": 0.379}, "Ca2": {"Vzz_1e21_V_per_m2": 1.38, "asymmetry": 0.0, "isotope": "43Ca", "quadrupole_coupling_size_MHz": 1.36, "highest_NQR_line_MHz": 0.292}, "Ni1": {"Vzz_1e21_V_per_m2": 0.55, "asymmetry": 0.0, "isotope": "61Ni", "quadrupole_coupling_size_MHz": 2.15, "highest_NQR_line_MHz": 1.08}, "Ni2": {"Vzz_1e21_V_per_m2": 0.12, "asymmetry": 0.14, "isotope": "61Ni", "quadrupole_coupling_size_MHz": 0.471, "highest_NQR_line_MHz": 0.236}, "Ni3": {"Vzz_1e21_V_per_m2": 1.16, "asymmetry": 0.58, "isotope": "61Ni", "quadrupole_coupling_size_MHz": 4.54, "highest_NQR_line_MHz": 2.39}, "Ni4": {"Vzz_1e21_V_per_m2": 1.57, "asymmetry": 0.52, "isotope": "61Ni", "quadrupole_coupling_size_MHz": 6.17, "highest_NQR_line_MHz": 3.22}, "Ni5": {"Vzz_1e21_V_per_m2": -1.55, "asymmetry": 0.43, "isotope": "61Ni", "quadrupole_coupling_size_MHz": 6.09, "highest_NQR_line_MHz": 3.13}, "Zn": {"Vzz_1e21_V_per_m2": 2.05, "asymmetry": 0.0, "Vzz_axis": "along c (towards a neighbouring Ni)", "isotope": "67Zn", "quadrupole_coupling_size_MHz": 6.04, "highest_NQR_line_MHz": 1.81}}}, "ground_state": {"method": "r²SCAN", "program": "our DFT code", "energy_above_hull_meV_per_atom": 11, "magnetic_order": "ferromagnetic"}, "notes_on_the_results": {"notes": ["The gradient at Ni1, Ni2, Ni3, Ni4 and Ni5 is less sure than the known error says. In our repeats of gradients over 0.3 × 10²¹ V/m² that passed our other checks, our DFT code's and VASP's sizes differed by over a quarter at 17 of 48 sites of Ni and 12 of 44 of Ir, against 4% of all others.", "At Ca1, Ca2, Ni1, Ni2, Ni3, Ni4 and Ni5, a coarser mesh of k-points may change the gradient by up to a quarter, or by 0.04 × 10²¹ V/m² where it is small."]}, "run_times": {"this_property": ["Our DFT code, r²SCAN single point with electric field gradients, 2 runs (19 atoms, spin-polarised): 85 s (500 k-points) and 6.3 min (864 k-points) on 16 vCPUs."]}}